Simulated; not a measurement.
{"formula": "La2Rh3Si5", "space_group": "Ibam", "property": "shifts of the vibrations at Γ with pressure", "method": {"name": "harmonic modes at Γ, from force constants by perturbation theory in r²SCAN, in cells with 2% less and more volume, with the shape and atoms relaxed", "program": "The DFT code, with our own scripts for the modes and their slopes", "known_error": "In our only test on a metal, Sb, the slope was nearly twice the measured one, while in 14 insulators without moments, half of 62 measured slopes, all under 10 cm⁻¹ per GPa, were met within 0.4."}, "notes": ["A Grüneisen parameter is −d ln ν/d ln V, and a slope is that times the frequency over the bulk modulus, both at zero pressure and 0 K.", "In our tests, two codes' Grüneisen parameters differed by up to 0.15 for lines above 170 cm⁻¹, and mostly by up to 0.4 for those from 90 to 150, and none under 90 was compared. For a line near 90 cm⁻¹ that pressure softens fast, they were −5.9 and −4.4.", "In our tests on 20 non-magnetic metals in r²SCAN, 1.5 times the k-points along each axis changed the highest line's Grüneisen parameter by 3% or less in 18, and by 10 and 14% in the other two.", "The k-points can move a metal's low modes far: in our tests a denser mesh raised one by half in one metal, and made a large imaginary one real in another."], "caution": "Some of these results are doubtful; see the notes after them.", "structure": {"cell": {"a": 10.027, "b": 11.903, "c": 5.866}, "sites": [["La", "8j", 0.2327, 0.3697, 0], ["Rh", "4a", 0, 0, 0.25], ["Rh", "8j", 0.1101, 0.6384, 0], ["Si", "4b", 0.5, 0, 0.25], ["Si", "8g", 0, 0.2261, 0.25], ["Si", "8j", 0.1492, 0.1075, 0]], "relaxed_in": "r²SCAN", "starting_structure": "a calculated one from the Materials Project"}, "values": {"highest_mode_slope_cm-1_per_GPa": 5.8, "highest_mode_gruneisen_parameter": 2.22, "least_gruneisen_parameter_of_modes_from_50_cm-1": -2.0, "modes": [{"frequency_cm-1": 78, "symmetry": "Au", "allowed_in": "neither Raman nor infrared", "gruneisen_parameter": 0.1, "slope_cm-1_per_GPa": 0.1, "kinetic_energy_and_motion": "La 49%, Rh 42%"}, {"frequency_cm-1": 86, "symmetry": "B2u", "allowed_in": "infrared", "gruneisen_parameter": 0.8, "slope_cm-1_per_GPa": 0.5, "kinetic_energy_and_motion": "Rh 67%, La 17%, Si 16%"}, {"frequency_cm-1": 93, "symmetry": "B2g", "allowed_in": "Raman", "gruneisen_parameter": -2.0, "slope_cm-1_per_GPa": -1.3, "kinetic_energy_and_motion": "Rh 83%"}, {"frequency_cm-1": 99, "symmetry": "B1g", "allowed_in": "Raman", "gruneisen_parameter": 1.5, "slope_cm-1_per_GPa": 1.1, "kinetic_energy_and_motion": "La 43%, Rh 35%, Si 22%"}, {"frequency_cm-1": 100, "symmetry": "Ag", "allowed_in": "Raman", "gruneisen_parameter": 1.8, "slope_cm-1_per_GPa": 1.3, "kinetic_energy_and_motion": "La 61%, Si 21%, Rh 18%"}, {"frequency_cm-1": 108, "symmetry": "B3u", "allowed_in": "infrared", "gruneisen_parameter": 1.6, "slope_cm-1_per_GPa": 1.2, "kinetic_energy_and_motion": "La 72%, Rh 20%"}, {"frequency_cm-1": 109, "symmetry": "B3g", "allowed_in": "Raman", "gruneisen_parameter": 1.8, "slope_cm-1_per_GPa": 1.4, "kinetic_energy_and_motion": "La 62%, Rh 33%"}, {"frequency_cm-1": 112, "symmetry": "B2g", "allowed_in": "Raman", "gruneisen_parameter": 2.2, "slope_cm-1_per_GPa": 1.8, "kinetic_energy_and_motion": "La 77%"}, {"frequency_cm-1": 116, "symmetry": "B1g", "allowed_in": "Raman", "gruneisen_parameter": 1.5, "slope_cm-1_per_GPa": 1.2, "kinetic_energy_and_motion": "La 78%"}, {"frequency_cm-1": 124, "symmetry": "B1u", "allowed_in": "infrared", "gruneisen_parameter": 1.1, "slope_cm-1_per_GPa": 1.0, "kinetic_energy_and_motion": "Rh 87%"}, {"frequency_cm-1": 126, "symmetry": "B1g", "allowed_in": "Raman", "gruneisen_parameter": 1.4, "slope_cm-1_per_GPa": 1.2, "kinetic_energy_and_motion": "Rh 64%, La 25%"}, {"frequency_cm-1": 127, "symmetry": "B3g", "allowed_in": "Raman", "gruneisen_parameter": 1.4, "slope_cm-1_per_GPa": 1.3, "kinetic_energy_and_motion": "Rh 58%, La 28%"}, {"frequency_cm-1": 128, "symmetry": "Ag", "allowed_in": "Raman", "gruneisen_parameter": 1.4, "slope_cm-1_per_GPa": 1.2, "kinetic_energy_and_motion": "La 83%"}, {"frequency_cm-1": 129, "symmetry": "B2u", "allowed_in": "infrared", "gruneisen_parameter": 1.9, "slope_cm-1_per_GPa": 1.8, "kinetic_energy_and_motion": "La 78%, Rh 20%"}, {"frequency_cm-1": 130, "symmetry": "B3u", "allowed_in": "infrared", "gruneisen_parameter": 1.3, "slope_cm-1_per_GPa": 1.2, "kinetic_energy_and_motion": "Rh 56%, La 30%"}, {"frequency_cm-1": 133, "symmetry": "B1u", "allowed_in": "infrared", "gruneisen_parameter": 2.2, "slope_cm-1_per_GPa": 2.0, "kinetic_energy_and_motion": "La 53%, Rh 44%"}, {"frequency_cm-1": 135, "symmetry": "Au", "allowed_in": "neither Raman nor infrared", "gruneisen_parameter": 1.8, "slope_cm-1_per_GPa": 1.7, "kinetic_energy_and_motion": "La 48%, Rh 46%"}, {"frequency_cm-1": 136, "symmetry": "Ag", "allowed_in": "Raman", "gruneisen_parameter": 1.5, "slope_cm-1_per_GPa": 1.5, "kinetic_energy_and_motion": "Rh 52%, La 35%"}, {"frequency_cm-1": 141, "symmetry": "B2g", "allowed_in": "Raman", "gruneisen_parameter": 2.9, "slope_cm-1_per_GPa": 2.8, "kinetic_energy_and_motion": "Rh 83%, La 15%"}, {"frequency_cm-1": 142, "symmetry": "B1g", "allowed_in": "Raman", "gruneisen_parameter": 1.3, "slope_cm-1_per_GPa": 1.3, "kinetic_energy_and_motion": "Rh 51%, La 37%"}, {"frequency_cm-1": 144, "symmetry": "B2u", "allowed_in": "infrared", "gruneisen_parameter": 2.3, "slope_cm-1_per_GPa": 2.3, "kinetic_energy_and_motion": "Rh 62%, La 34%"}, {"frequency_cm-1": 144, "symmetry": "B3u", "allowed_in": "infrared", "gruneisen_parameter": 1.6, "slope_cm-1_per_GPa": 1.6, "kinetic_energy_and_motion": "Rh 61%, La 31%"}, {"frequency_cm-1": 146, "symmetry": "B3g", "allowed_in": "Raman", "gruneisen_parameter": 1.5, "slope_cm-1_per_GPa": 1.5, "kinetic_energy_and_motion": "Rh 93%"}, {"frequency_cm-1": 148, "symmetry": "B2u", "allowed_in": "infrared", "gruneisen_parameter": 2.4, "slope_cm-1_per_GPa": 2.5, "kinetic_energy_and_motion": "Rh 66%, La 26%"}, {"frequency_cm-1": 159, "symmetry": "B3u", "allowed_in": "infrared", "gruneisen_parameter": 1.7, "slope_cm-1_per_GPa": 1.9, "kinetic_energy_and_motion": "Rh 82%, La 16%"}, {"frequency_cm-1": 173, "symmetry": "Ag", "allowed_in": "Raman", "gruneisen_parameter": 1.72, "slope_cm-1_per_GPa": 2.1, "kinetic_energy_and_motion": "Rh 87%"}, {"frequency_cm-1": 193, "symmetry": "B1g", "allowed_in": "Raman", "gruneisen_parameter": 2.44, "slope_cm-1_per_GPa": 3.3, "kinetic_energy_and_motion": "Rh 90%"}, {"frequency_cm-1": 209, "symmetry": "B1g", "allowed_in": "Raman", "gruneisen_parameter": 1.12, "slope_cm-1_per_GPa": 1.6, "kinetic_energy_and_motion": "Si 81%; stretches Si–Si"}, {"frequency_cm-1": 214, "symmetry": "B1u", "allowed_in": "infrared", "gruneisen_parameter": 1.8, "slope_cm-1_per_GPa": 2.7, "kinetic_energy_and_motion": "Si 90%"}, {"frequency_cm-1": 217, "symmetry": "B3u", "allowed_in": "infrared", "gruneisen_parameter": 1.19, "slope_cm-1_per_GPa": 1.8, "kinetic_energy_and_motion": "Si 81%; stretches Si–Si"}, {"frequency_cm-1": 217, "symmetry": "B3g", "allowed_in": "Raman", "gruneisen_parameter": 1.5, "slope_cm-1_per_GPa": 2.3, "kinetic_energy_and_motion": "Si 96%"}, {"frequency_cm-1": 245, "symmetry": "B1u", "allowed_in": "infrared", "gruneisen_parameter": 2.0, "slope_cm-1_per_GPa": 3.5, "kinetic_energy_and_motion": "Si 95%; stretches Rh–Si"}, {"frequency_cm-1": 250, "symmetry": "B2u", "allowed_in": "infrared", "gruneisen_parameter": 1.81, "slope_cm-1_per_GPa": 3.2, "kinetic_energy_and_motion": "Si 80%, Rh 16%; stretches Rh–Si"}, {"frequency_cm-1": 252, "symmetry": "B2g", "allowed_in": "Raman", "gruneisen_parameter": 1.99, "slope_cm-1_per_GPa": 3.5, "kinetic_energy_and_motion": "Si 92%; stretches Rh–Si"}, {"frequency_cm-1": 254, "symmetry": "Ag", "allowed_in": "Raman", "gruneisen_parameter": 2.26, "slope_cm-1_per_GPa": 4.0, "kinetic_energy_and_motion": "Si 68%, Rh 27%; stretches Rh–Si"}, {"frequency_cm-1": 257, "symmetry": "Au", "allowed_in": "neither Raman nor infrared", "gruneisen_parameter": 1.97, "slope_cm-1_per_GPa": 3.6, "kinetic_energy_and_motion": "Si 88%; stretches Rh–Si"}, {"frequency_cm-1": 281, "symmetry": "B3g", "allowed_in": "Raman", "gruneisen_parameter": 1.37, "slope_cm-1_per_GPa": 2.7, "kinetic_energy_and_motion": "Si 96%; stretches Rh–Si"}, {"frequency_cm-1": 283, "symmetry": "B1g", "allowed_in": "Raman", "gruneisen_parameter": 2.39, "slope_cm-1_per_GPa": 4.8, "kinetic_energy_and_motion": "Si 79%, Rh 18%; stretches Si–Si and Rh–Si"}, {"frequency_cm-1": 284, "symmetry": "B1u", "allowed_in": "infrared", "gruneisen_parameter": 1.5, "slope_cm-1_per_GPa": 3.0, "kinetic_energy_and_motion": "Si 91%; stretches Rh–Si"}, {"frequency_cm-1": 292, "symmetry": "B3u", "allowed_in": "infrared", "gruneisen_parameter": 1.94, "slope_cm-1_per_GPa": 4.0, "kinetic_energy_and_motion": "Si 96%; stretches Si–Si and Rh–Si"}, {"frequency_cm-1": 293, "symmetry": "B3g", "allowed_in": "Raman", "gruneisen_parameter": 1.43, "slope_cm-1_per_GPa": 3.0, "kinetic_energy_and_motion": "Si 93%; stretches Rh–Si"}, {"frequency_cm-1": 296, "symmetry": "B2u", "allowed_in": "infrared", "gruneisen_parameter": 2.36, "slope_cm-1_per_GPa": 4.9, "kinetic_energy_and_motion": "Si 81%, Rh 17%; stretches Rh–Si"}, {"frequency_cm-1": 299, "symmetry": "B2g", "allowed_in": "Raman", "gruneisen_parameter": 2.16, "slope_cm-1_per_GPa": 4.5, "kinetic_energy_and_motion": "Si 89%; stretches Rh–Si"}, {"frequency_cm-1": 299, "symmetry": "B3u", "allowed_in": "infrared", "gruneisen_parameter": 1.44, "slope_cm-1_per_GPa": 3.0, "kinetic_energy_and_motion": "Si 91%; stretches Rh–Si"}, {"frequency_cm-1": 302, "symmetry": "B1u", "allowed_in": "infrared", "gruneisen_parameter": 1.74, "slope_cm-1_per_GPa": 3.7, "kinetic_energy_and_motion": "Si 90%; stretches Rh–Si and Si–Si"}, {"frequency_cm-1": 303, "symmetry": "B1g", "allowed_in": "Raman", "gruneisen_parameter": 1.85, "slope_cm-1_per_GPa": 3.9, "kinetic_energy_and_motion": "Si 94%; stretches Rh–Si and Si–Si"}, {"frequency_cm-1": 304, "symmetry": "B3g", "allowed_in": "Raman", "gruneisen_parameter": 1.94, "slope_cm-1_per_GPa": 4.2, "kinetic_energy_and_motion": "Si 93%; stretches Si–Si and Rh–Si"}, {"frequency_cm-1": 312, "symmetry": "B2u", "allowed_in": "infrared", "gruneisen_parameter": 1.58, "slope_cm-1_per_GPa": 3.5, "kinetic_energy_and_motion": "Si 95%; stretches Rh–Si"}, {"frequency_cm-1": 319, "symmetry": "B3u", "allowed_in": "infrared", "gruneisen_parameter": 1.67, "slope_cm-1_per_GPa": 3.8, "kinetic_energy_and_motion": "Si 85%; stretches Rh–Si and Si–Si"}, {"frequency_cm-1": 320, "symmetry": "Ag", "allowed_in": "Raman", "gruneisen_parameter": 1.59, "slope_cm-1_per_GPa": 3.6, "kinetic_energy_and_motion": "Si 96%"}, {"frequency_cm-1": 320, "symmetry": "B1g", "allowed_in": "Raman", "gruneisen_parameter": 1.4, "slope_cm-1_per_GPa": 3.1, "kinetic_energy_and_motion": "Si 86%; stretches Rh–Si and Si–Si"}, {"frequency_cm-1": 325, "symmetry": "B2g", "allowed_in": "Raman", "gruneisen_parameter": 2.1, "slope_cm-1_per_GPa": 4.8, "kinetic_energy_and_motion": "Si 93%; stretches Rh–Si"}, {"frequency_cm-1": 333, "symmetry": "Au", "allowed_in": "neither Raman nor infrared", "gruneisen_parameter": 2.09, "slope_cm-1_per_GPa": 4.9, "kinetic_energy_and_motion": "Si 97%; stretches Rh–Si and Si–Si"}, {"frequency_cm-1": 345, "symmetry": "B2u", "allowed_in": "infrared", "gruneisen_parameter": 2.44, "slope_cm-1_per_GPa": 5.9, "kinetic_energy_and_motion": "Si 93%; stretches Rh–Si"}, {"frequency_cm-1": 348, "symmetry": "B1g", "allowed_in": "Raman", "gruneisen_parameter": 2.38, "slope_cm-1_per_GPa": 5.8, "kinetic_energy_and_motion": "Si 96%; stretches Rh–Si and Si–Si"}, {"frequency_cm-1": 350, "symmetry": "B3u", "allowed_in": "infrared", "gruneisen_parameter": 2.02, "slope_cm-1_per_GPa": 5.0, "kinetic_energy_and_motion": "Si 94%; stretches Rh–Si"}, {"frequency_cm-1": 368, "symmetry": "Ag", "allowed_in": "Raman", "gruneisen_parameter": 2.22, "slope_cm-1_per_GPa": 5.8, "kinetic_energy_and_motion": "Si 99%; stretches Rh–Si"}], "bulk_modulus_GPa": 142, "percent_change_of_axes_for_1_percent_of_volume": {"a": 0.29, "b": 0.28, "c": 0.43}}, "ground_state": {"method": "r²SCAN", "program": "dft", "energy_above_hull_meV_per_atom": 0, "magnetic_order": "none"}, "notes_on_the_results": {"notes": ["If it's really a metal, free electrons largely hide the infrared lines.", "A separate calculation of its harmonic spectrum, by frozen waves, found no imaginary mode at its own wavevectors."]}, "run_times": {"this_property": ["r²SCAN relaxation in a fixed cell, 8 runs (20 atoms, 288 k-points): from 18 s (3 steps) to 73 s (2 steps) on 16 vCPUs, summing to 6.5 min.", "r²SCAN DFPT Γ-point phonons with their ground state, 3 runs (20 atoms, 288 k-points): 42 min to 1.9 h each on 16 vCPUs, summing to 4.2 h.", "Together these used 68 vCPU-hours."]}}